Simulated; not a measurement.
{"series": "on Si(100)-(2×1), with one H on each dimer atom: SiL₄ binds at Si–H and loses L as HL", "what_changes": "the ligand L", "about": "These values are gathered from the members' own records, and the series may have further members that aren't given here. A pair of members is compared in the methods that have both. The methods disagree on it if two put it in opposite orders, each by more than any stated margin, and it's otherwise too close to tell if one is within that margin. Signs are counted likewise. A percentage is null where the mean size is within the margin. Agreement between methods doesn't show that they're right.", "quantities": [{"quantity": "the barrier from the lowest earlier minimum on the surface to the saddle, in eV", "methods_and_checks": ["Plane-wave PAW DFT on slabs in VASP 6.6.1, with no zero-point terms. A learned potential proposed the structures, r²SCAN+rVV10 converged them, and any other method is a single point on those. This sort of step hasn't been checked against measurements. Where 17 of our saddles' energies from the gas were set against experiments, mostly for small molecules on silicon and metals, r²SCAN+rVV10 was off by 0.38 eV on average (70% of their mean size), and too low in 16. On the same structures the error was 0.30 eV (55%) in rev-vdW-DF2, 0.28 eV (51%) in RPBE. These checks, and any counts of repeated searches, are from calculations in our DFT code, another code. On our DFT code's structures for 81 cases, VASP's barriers and energies differed from that code's by a mean 0.016 eV in r²SCAN+rVV10 (1.4% of their mean size), by 0.009 eV or less in HSE06-D3(BJ) and RPBE (under 1%), and by 0.031 eV in rev-vdW-DF2 (3%). In the 38 quickest of 64 cases that were repeated whole, r²SCAN+rVV10's values differed by a median 0.013 eV (1%). But three of those searches ended with another path or site, and had values up to fourfold, or 1.5 eV, apart. RPBE has no dispersion term, so can put a state that dispersion binds, as it does a large adsorbed molecule, far too high. The methods' agreement is therefore also counted without it. A value “on a cluster” is a hybrid's on the slab, corrected to the named method on a cluster that is cut from it, and so isn't independent of that hybrid's."], "members": [{"member": "Br", "r²SCAN+rVV10": 1.8, "HSE06-D3(BJ)": 1.71, "rev-vdW-DF2": 1.58, "RPBE": 2.29, "ωB97M-V on a cluster": 1.98}, {"member": "H", "r²SCAN+rVV10": 2.48, "CCSD(T) on a cluster": 2.93, "HSE06-D3(BJ)": 2.5, "rev-vdW-DF2": 2.41, "RPBE": 2.51, "ωB97M-V on a cluster": 2.85}, {"member": "I", "note": "Its own record lists a doubt.", "r²SCAN+rVV10": 1.91, "HSE06-D3(BJ)": 1.73, "rev-vdW-DF2": 1.68, "RPBE": 2.49, "ωB97M-V on a cluster": 2.0}, {"member": "NCO", "r²SCAN+rVV10": 2.82, "HSE06-D3(BJ)": 2.66, "rev-vdW-DF2": 2.61, "RPBE": 2.73, "ωB97M-V on a cluster": 2.98}, {"member": "NMe₂", "note": "Only a part of the step has a saddle."}, {"member": "OMe", "r²SCAN+rVV10": 2.04, "HSE06-D3(BJ)": 1.97, "rev-vdW-DF2": 1.92, "RPBE": 2.38, "ωB97M-V on a cluster": 2.18}], "agreement": {"margin": 0.03, "all methods but RPBE and ωB97M-V on a cluster and CCSD(T) on a cluster": {"on_each_member's_sign": {"agree": 5, "disagree": 0}, "on_each_pair's_order": {"agree": 9, "disagree": 0, "too_close_to_tell": 1}}, "all methods": {"on_each_member's_sign": {"agree": 5, "disagree": 0}, "on_each_pair's_order": {"agree": 7, "disagree": 1, "too_close_to_tell": 2}}, "HSE06-D3(BJ) against r²SCAN+rVV10": {"on_each_member's_sign": {"agree": 5, "disagree": 0}, "on_each_pair's_order": {"agree": 9, "disagree": 0, "too_close_to_tell": 1}, "mean_difference": -0.096, "mean_absolute_difference_as_percent_of_the_mean_size": 4.7, "mean_absolute_difference_in_changes_between_members_as_percent_of_their_mean_size": 18.8}, "rev-vdW-DF2 against r²SCAN+rVV10": {"on_each_member's_sign": {"agree": 5, "disagree": 0}, "on_each_pair's_order": {"agree": 10, "disagree": 0}, "mean_difference": -0.17, "mean_absolute_difference_as_percent_of_the_mean_size": 7.7, "mean_absolute_difference_in_changes_between_members_as_percent_of_their_mean_size": 16.1}, "RPBE against r²SCAN+rVV10": {"on_each_member's_sign": {"agree": 5, "disagree": 0}, "on_each_pair's_order": {"agree": 8, "disagree": 1, "too_close_to_tell": 1}, "mean_difference": 0.27, "mean_absolute_difference_as_percent_of_the_mean_size": 13.8, "mean_absolute_difference_in_changes_between_members_as_percent_of_their_mean_size": 69.0}, "ωB97M-V on a cluster against r²SCAN+rVV10": {"on_each_member's_sign": {"agree": 5, "disagree": 0}, "on_each_pair's_order": {"agree": 9, "disagree": 0, "too_close_to_tell": 1}, "mean_difference": 0.188, "mean_absolute_difference_as_percent_of_the_mean_size": 8.5, "mean_absolute_difference_in_changes_between_members_as_percent_of_their_mean_size": 23.0}}}, {"quantity": "the largest rise on the whole way from the reactants to the products, any desorption included, in eV", "methods_and_checks": ["Plane-wave PAW DFT on slabs in VASP 6.6.1, with no zero-point terms. A learned potential proposed the structures, r²SCAN+rVV10 converged them, and any other method is a single point on those. This sort of step hasn't been checked against measurements. Where 17 of our saddles' energies from the gas were set against experiments, mostly for small molecules on silicon and metals, r²SCAN+rVV10 was off by 0.38 eV on average (70% of their mean size), and too low in 16. On the same structures the error was 0.30 eV (55%) in rev-vdW-DF2, 0.28 eV (51%) in RPBE. These checks, and any counts of repeated searches, are from calculations in our DFT code, another code. On our DFT code's structures for 81 cases, VASP's barriers and energies differed from that code's by a mean 0.016 eV in r²SCAN+rVV10 (1.4% of their mean size), by 0.009 eV or less in HSE06-D3(BJ) and RPBE (under 1%), and by 0.031 eV in rev-vdW-DF2 (3%). In the 38 quickest of 64 cases that were repeated whole, r²SCAN+rVV10's values differed by a median 0.013 eV (1%). But three of those searches ended with another path or site, and had values up to fourfold, or 1.5 eV, apart. RPBE has no dispersion term, so can put a state that dispersion binds, as it does a large adsorbed molecule, far too high. The methods' agreement is therefore also counted without it. A value “on a cluster” is a hybrid's on the slab, corrected to the named method on a cluster that is cut from it, and so isn't independent of that hybrid's."], "members": [{"member": "Br", "r²SCAN+rVV10": 1.8, "HSE06-D3(BJ)": 1.71, "rev-vdW-DF2": 1.58, "RPBE": 2.62, "ωB97M-V on a cluster": 1.98}, {"member": "H", "r²SCAN+rVV10": 2.48, "CCSD(T) on a cluster": 2.93, "HSE06-D3(BJ)": 2.5, "rev-vdW-DF2": 2.41, "RPBE": 2.69, "ωB97M-V on a cluster": 2.85}, {"member": "I", "note": "Its own record lists a doubt.", "r²SCAN+rVV10": 1.91, "HSE06-D3(BJ)": 1.73, "rev-vdW-DF2": 1.68, "RPBE": 2.79, "ωB97M-V on a cluster": 2.0}, {"member": "NCO", "r²SCAN+rVV10": 2.82, "HSE06-D3(BJ)": 2.66, "rev-vdW-DF2": 2.61, "RPBE": 3.13, "ωB97M-V on a cluster": 2.98}, {"member": "NMe₂", "note": "Its own record lists a doubt. One of its bonds parts where no saddle was located, so its value may be too low.", "r²SCAN+rVV10": 1.86, "HSE06-D3(BJ)": 1.79, "rev-vdW-DF2": 1.69, "RPBE": 3.07, "ωB97M-V on a cluster": 1.94}, {"member": "OMe", "r²SCAN+rVV10": 2.04, "HSE06-D3(BJ)": 1.97, "rev-vdW-DF2": 1.92, "RPBE": 2.69, "ωB97M-V on a cluster": 2.18}], "agreement": {"margin": 0.03, "all methods but RPBE and ωB97M-V on a cluster and CCSD(T) on a cluster": {"on_each_member's_sign": {"agree": 6, "disagree": 0}, "on_each_pair's_order": {"agree": 13, "disagree": 1, "too_close_to_tell": 1}}, "all methods": {"on_each_member's_sign": {"agree": 6, "disagree": 0}, "on_each_pair's_order": {"agree": 7, "disagree": 6, "too_close_to_tell": 2}}, "HSE06-D3(BJ) against r²SCAN+rVV10": {"on_each_member's_sign": {"agree": 6, "disagree": 0}, "on_each_pair's_order": {"agree": 13, "disagree": 1, "too_close_to_tell": 1}, "mean_difference": -0.0917, "mean_absolute_difference_as_percent_of_the_mean_size": 4.6, "mean_absolute_difference_in_changes_between_members_as_percent_of_their_mean_size": 18.2}, "rev-vdW-DF2 against r²SCAN+rVV10": {"on_each_member's_sign": {"agree": 6, "disagree": 0}, "on_each_pair's_order": {"agree": 14, "disagree": 0, "too_close_to_tell": 1}, "mean_difference": -0.17, "mean_absolute_difference_as_percent_of_the_mean_size": 7.9, "mean_absolute_difference_in_changes_between_members_as_percent_of_their_mean_size": 16.1}, "RPBE against r²SCAN+rVV10": {"on_each_member's_sign": {"agree": 6, "disagree": 0}, "on_each_pair's_order": {"agree": 9, "disagree": 5, "too_close_to_tell": 1}, "mean_difference": 0.68, "mean_absolute_difference_as_percent_of_the_mean_size": 31.6, "mean_absolute_difference_in_changes_between_members_as_percent_of_their_mean_size": 97.0}, "ωB97M-V on a cluster against r²SCAN+rVV10": {"on_each_member's_sign": {"agree": 6, "disagree": 0}, "on_each_pair's_order": {"agree": 13, "disagree": 1, "too_close_to_tell": 1}, "mean_difference": 0.17, "mean_absolute_difference_as_percent_of_the_mean_size": 7.9, "mean_absolute_difference_in_changes_between_members_as_percent_of_their_mean_size": 24.5}}}, {"quantity": "the saddle's energy from the gas, in eV", "methods_and_checks": ["Plane-wave PAW DFT on slabs in VASP 6.6.1, with no zero-point terms. A learned potential proposed the structures, r²SCAN+rVV10 converged them, and any other method is a single point on those. This sort of step hasn't been checked against measurements. Where 17 of our saddles' energies from the gas were set against experiments, mostly for small molecules on silicon and metals, r²SCAN+rVV10 was off by 0.38 eV on average (70% of their mean size), and too low in 16. On the same structures the error was 0.30 eV (55%) in rev-vdW-DF2, 0.28 eV (51%) in RPBE. These checks, and any counts of repeated searches, are from calculations in our DFT code, another code. On our DFT code's structures for 81 cases, VASP's barriers and energies differed from that code's by a mean 0.016 eV in r²SCAN+rVV10 (1.4% of their mean size), by 0.009 eV or less in HSE06-D3(BJ) and RPBE (under 1%), and by 0.031 eV in rev-vdW-DF2 (3%). In the 38 quickest of 64 cases that were repeated whole, r²SCAN+rVV10's values differed by a median 0.013 eV (1%). But three of those searches ended with another path or site, and had values up to fourfold, or 1.5 eV, apart. RPBE has no dispersion term, so can put a state that dispersion binds, as it does a large adsorbed molecule, far too high. The methods' agreement is therefore also counted without it. A value “on a cluster” is a hybrid's on the slab, corrected to the named method on a cluster that is cut from it, and so isn't independent of that hybrid's."], "members": [{"member": "Br", "r²SCAN+rVV10": 1.43, "HSE06-D3(BJ)": 1.12, "rev-vdW-DF2": 1.17, "RPBE": 2.62, "ωB97M-V on a cluster": 1.43}, {"member": "H", "r²SCAN+rVV10": 2.29, "CCSD(T) on a cluster": 2.66, "HSE06-D3(BJ)": 2.2, "rev-vdW-DF2": 2.19, "RPBE": 2.69, "ωB97M-V on a cluster": 2.58}, {"member": "I", "note": "Its own record lists a doubt.", "r²SCAN+rVV10": 1.46, "HSE06-D3(BJ)": 0.97, "rev-vdW-DF2": 1.16, "RPBE": 2.79, "ωB97M-V on a cluster": 1.3}, {"member": "NCO", "r²SCAN+rVV10": 2.25, "HSE06-D3(BJ)": 2.04, "rev-vdW-DF2": 2.08, "RPBE": 3.13, "ωB97M-V on a cluster": 2.37}, {"member": "NMe₂", "note": "Only a part of the step has a saddle."}, {"member": "OMe", "r²SCAN+rVV10": 1.63, "HSE06-D3(BJ)": 1.45, "rev-vdW-DF2": 1.49, "RPBE": 2.69, "ωB97M-V on a cluster": 1.69}], "agreement": {"margin": 0.03, "all methods but RPBE and ωB97M-V on a cluster and CCSD(T) on a cluster": {"on_each_member's_sign": {"agree": 5, "disagree": 0}, "on_each_pair's_order": {"agree": 9, "disagree": 0, "too_close_to_tell": 1}}, "all methods": {"on_each_member's_sign": {"agree": 5, "disagree": 0}, "on_each_pair's_order": {"agree": 5, "disagree": 4, "too_close_to_tell": 1}}, "HSE06-D3(BJ) against r²SCAN+rVV10": {"on_each_member's_sign": {"agree": 5, "disagree": 0}, "on_each_pair's_order": {"agree": 9, "disagree": 0, "too_close_to_tell": 1}, "mean_difference": -0.256, "mean_absolute_difference_as_percent_of_the_mean_size": 14.1, "mean_absolute_difference_in_changes_between_members_as_percent_of_their_mean_size": 37.1}, "rev-vdW-DF2 against r²SCAN+rVV10": {"on_each_member's_sign": {"agree": 5, "disagree": 0}, "on_each_pair's_order": {"agree": 9, "disagree": 0, "too_close_to_tell": 1}, "mean_difference": -0.194, "mean_absolute_difference_as_percent_of_the_mean_size": 10.7, "mean_absolute_difference_in_changes_between_members_as_percent_of_their_mean_size": 20.7}, "RPBE against r²SCAN+rVV10": {"on_each_member's_sign": {"agree": 5, "disagree": 0}, "on_each_pair's_order": {"agree": 5, "disagree": 3, "too_close_to_tell": 2}, "mean_difference": 0.972, "mean_absolute_difference_as_percent_of_the_mean_size": 53.6, "mean_absolute_difference_in_changes_between_members_as_percent_of_their_mean_size": 86.5}, "ωB97M-V on a cluster against r²SCAN+rVV10": {"on_each_member's_sign": {"agree": 5, "disagree": 0}, "on_each_pair's_order": {"agree": 9, "disagree": 0, "too_close_to_tell": 1}, "mean_difference": 0.062, "mean_absolute_difference_as_percent_of_the_mean_size": 7.0, "mean_absolute_difference_in_changes_between_members_as_percent_of_their_mean_size": 40.6}}}, {"quantity": "the adsorption energy, in eV", "methods_and_checks": ["Plane-wave PAW DFT on slabs in VASP 6.6.1, with no zero-point terms. A learned potential proposed the structures, r²SCAN+rVV10 converged them, and any other method is a single point on those. This sort of step hasn't been checked against measurements. Where 17 of our saddles' energies from the gas were set against experiments, mostly for small molecules on silicon and metals, r²SCAN+rVV10 was off by 0.38 eV on average (70% of their mean size), and too low in 16. On the same structures the error was 0.30 eV (55%) in rev-vdW-DF2, 0.28 eV (51%) in RPBE. These checks, and any counts of repeated searches, are from calculations in our DFT code, another code. On our DFT code's structures for 81 cases, VASP's barriers and energies differed from that code's by a mean 0.016 eV in r²SCAN+rVV10 (1.4% of their mean size), by 0.009 eV or less in HSE06-D3(BJ) and RPBE (under 1%), and by 0.031 eV in rev-vdW-DF2 (3%). In the 38 quickest of 64 cases that were repeated whole, r²SCAN+rVV10's values differed by a median 0.013 eV (1%). But three of those searches ended with another path or site, and had values up to fourfold, or 1.5 eV, apart. RPBE has no dispersion term, so can put a state that dispersion binds, as it does a large adsorbed molecule, far too high. The methods' agreement is therefore also counted without it. A value “on a cluster” is a hybrid's on the slab, corrected to the named method on a cluster that is cut from it, and so isn't independent of that hybrid's."], "members": [{"member": "Br", "r²SCAN+rVV10": -0.37, "HSE06-D3(BJ)": -0.59, "rev-vdW-DF2": -0.41, "RPBE": 0.33, "ωB97M-V on a cluster": -0.54}, {"member": "H", "r²SCAN+rVV10": -0.2, "CCSD(T) on a cluster": -0.27, "HSE06-D3(BJ)": -0.3, "rev-vdW-DF2": -0.22, "RPBE": 0.18, "ωB97M-V on a cluster": -0.28}, {"member": "I", "note": "Its own record lists a doubt.", "r²SCAN+rVV10": -0.45, "HSE06-D3(BJ)": -0.76, "rev-vdW-DF2": -0.52, "RPBE": 0.31, "ωB97M-V on a cluster": -0.7}, {"member": "NCO", "r²SCAN+rVV10": -0.57, "HSE06-D3(BJ)": -0.62, "rev-vdW-DF2": -0.52, "RPBE": 0.4, "ωB97M-V on a cluster": -0.61}, {"member": "NMe₂", "note": "Its own record lists a doubt.", "r²SCAN+rVV10": -0.61, "HSE06-D3(BJ)": -0.69, "rev-vdW-DF2": -0.61, "RPBE": 0.44, "ωB97M-V on a cluster": -0.67}, {"member": "OMe", "r²SCAN+rVV10": -0.42, "HSE06-D3(BJ)": -0.52, "rev-vdW-DF2": -0.44, "RPBE": 0.31, "ωB97M-V on a cluster": -0.49}], "agreement": {"margin": 0.03, "all methods but RPBE and ωB97M-V on a cluster and CCSD(T) on a cluster": {"on_each_member's_sign": {"agree": 6, "disagree": 0}, "on_each_pair's_order": {"agree": 10, "disagree": 3, "too_close_to_tell": 2}}, "all methods": {"on_each_member's_sign": {"agree": 0, "disagree": 6}, "on_each_pair's_order": {"agree": 0, "disagree": 13, "too_close_to_tell": 2}}, "HSE06-D3(BJ) against r²SCAN+rVV10": {"on_each_member's_sign": {"agree": 6, "disagree": 0}, "on_each_pair's_order": {"agree": 10, "disagree": 3, "too_close_to_tell": 2}, "mean_difference": -0.143, "mean_absolute_difference_as_percent_of_the_mean_size": 32.8, "mean_absolute_difference_in_changes_between_members_as_percent_of_their_mean_size": 64.2}, "rev-vdW-DF2 against r²SCAN+rVV10": {"on_each_member's_sign": {"agree": 6, "disagree": 0}, "on_each_pair's_order": {"agree": 12, "disagree": 0, "too_close_to_tell": 3}, "mean_difference": -0.0167, "mean_absolute_difference_as_percent_of_the_mean_size": 7.6, "mean_absolute_difference_in_changes_between_members_as_percent_of_their_mean_size": 26.9}, "RPBE against r²SCAN+rVV10": {"on_each_member's_sign": {"agree": 0, "disagree": 6}, "on_each_pair's_order": {"agree": 0, "disagree": 12, "too_close_to_tell": 3}, "mean_difference": 0.765, "mean_absolute_difference_as_percent_of_the_mean_size": 175.2, "mean_absolute_difference_in_changes_between_members_as_percent_of_their_mean_size": 156.3}, "ωB97M-V on a cluster against r²SCAN+rVV10": {"on_each_member's_sign": {"agree": 6, "disagree": 0}, "on_each_pair's_order": {"agree": 11, "disagree": 2, "too_close_to_tell": 2}, "mean_difference": -0.112, "mean_absolute_difference_as_percent_of_the_mean_size": 25.6, "mean_absolute_difference_in_changes_between_members_as_percent_of_their_mean_size": 51.9}}}, {"quantity": "the reaction energy, in eV", "methods_and_checks": ["Plane-wave PAW DFT on slabs in VASP 6.6.1, with no zero-point terms. A learned potential proposed the structures, r²SCAN+rVV10 converged them, and any other method is a single point on those. This sort of step hasn't been checked against measurements. Where 17 of our saddles' energies from the gas were set against experiments, mostly for small molecules on silicon and metals, r²SCAN+rVV10 was off by 0.38 eV on average (70% of their mean size), and too low in 16. On the same structures the error was 0.30 eV (55%) in rev-vdW-DF2, 0.28 eV (51%) in RPBE. These checks, and any counts of repeated searches, are from calculations in our DFT code, another code. On our DFT code's structures for 81 cases, VASP's barriers and energies differed from that code's by a mean 0.016 eV in r²SCAN+rVV10 (1.4% of their mean size), by 0.009 eV or less in HSE06-D3(BJ) and RPBE (under 1%), and by 0.031 eV in rev-vdW-DF2 (3%). In the 38 quickest of 64 cases that were repeated whole, r²SCAN+rVV10's values differed by a median 0.013 eV (1%). But three of those searches ended with another path or site, and had values up to fourfold, or 1.5 eV, apart. RPBE has no dispersion term, so can put a state that dispersion binds, as it does a large adsorbed molecule, far too high. The methods' agreement is therefore also counted without it. A value “on a cluster” is a hybrid's on the slab, corrected to the named method on a cluster that is cut from it, and so isn't independent of that hybrid's."], "members": [{"member": "Br", "r²SCAN+rVV10": 0.31, "HSE06-D3(BJ)": -0.01, "rev-vdW-DF2": 0.18, "RPBE": 0.82, "ωB97M-V on a cluster": 0.16}, {"member": "H", "r²SCAN+rVV10": -0.17, "CCSD(T) on a cluster": -0.15, "HSE06-D3(BJ)": -0.27, "rev-vdW-DF2": -0.24, "RPBE": 0.02, "ωB97M-V on a cluster": -0.12}, {"member": "I", "note": "Its own record lists a doubt.", "r²SCAN+rVV10": 0.12, "HSE06-D3(BJ)": -0.28, "rev-vdW-DF2": 0.0, "RPBE": 0.87, "ωB97M-V on a cluster": -0.14}, {"member": "NCO", "r²SCAN+rVV10": 0.53, "HSE06-D3(BJ)": 0.29, "rev-vdW-DF2": 0.4, "RPBE": 0.99, "ωB97M-V on a cluster": 0.51}, {"member": "NMe₂", "note": "Its own record lists a doubt.", "r²SCAN+rVV10": 0.1, "HSE06-D3(BJ)": -0.16, "rev-vdW-DF2": -0.01, "RPBE": 0.92, "ωB97M-V on a cluster": 0.08}, {"member": "OMe", "r²SCAN+rVV10": 0.74, "HSE06-D3(BJ)": 0.46, "rev-vdW-DF2": 0.58, "RPBE": 1.27, "ωB97M-V on a cluster": 0.71}], "agreement": {"margin": 0.03, "all methods but RPBE and ωB97M-V on a cluster and CCSD(T) on a cluster": {"on_each_member's_sign": {"agree": 3, "disagree": 2, "too_close_to_tell": 1}, "on_each_pair's_order": {"agree": 13, "disagree": 0, "too_close_to_tell": 2}}, "all methods": {"on_each_member's_sign": {"agree": 2, "disagree": 2, "too_close_to_tell": 2}, "on_each_pair's_order": {"agree": 11, "disagree": 2, "too_close_to_tell": 2}}, "HSE06-D3(BJ) against r²SCAN+rVV10": {"on_each_member's_sign": {"agree": 3, "disagree": 2, "too_close_to_tell": 1}, "on_each_pair's_order": {"agree": 13, "disagree": 0, "too_close_to_tell": 2}, "mean_difference": -0.267, "mean_absolute_difference_as_percent_of_the_mean_size": 81.2, "mean_absolute_difference_in_changes_between_members_as_percent_of_their_mean_size": 29.2}, "rev-vdW-DF2 against r²SCAN+rVV10": {"on_each_member's_sign": {"agree": 4, "disagree": 0, "too_close_to_tell": 2}, "on_each_pair's_order": {"agree": 14, "disagree": 0, "too_close_to_tell": 1}, "mean_difference": -0.12, "mean_absolute_difference_as_percent_of_the_mean_size": 36.5, "mean_absolute_difference_in_changes_between_members_as_percent_of_their_mean_size": 8.6}, "RPBE against r²SCAN+rVV10": {"on_each_member's_sign": {"agree": 5, "disagree": 0, "too_close_to_tell": 1}, "on_each_pair's_order": {"agree": 12, "disagree": 2, "too_close_to_tell": 1}, "mean_difference": 0.543, "mean_absolute_difference_as_percent_of_the_mean_size": 165.5, "mean_absolute_difference_in_changes_between_members_as_percent_of_their_mean_size": 67.0}, "ωB97M-V on a cluster against r²SCAN+rVV10": {"on_each_member's_sign": {"agree": 5, "disagree": 1}, "on_each_pair's_order": {"agree": 13, "disagree": 0, "too_close_to_tell": 2}, "mean_difference": -0.0717, "mean_absolute_difference_as_percent_of_the_mean_size": 26.9, "mean_absolute_difference_in_changes_between_members_as_percent_of_their_mean_size": 32.3}}}]}